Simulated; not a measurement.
{"formula": "CuS", "space_group": "Cmcm", "property": "band gap", "method": {"name": "HSE06, without phonons or spin–orbit coupling", "program": "dft", "known_error": "In our tests HSE06 closed several narrow gaps, of up to 0.3 eV, and an optical one of 0.75 eV. A zero can also be false where the real crystal has a lower symmetry."}, "notes": ["The calculation keeps the crystal's symmetry, so it could miss a gap that needs orbitals or charges to order, or atoms to pair.", "The remaining notes are on the crystal's structure and ground state.", "A real form can lie above another if it is made at high pressure or temperature. DFT can also misrank two forms, as r²SCAN puts rutile above anatase, and hcp Co above bcc."], "caution": "The crystal's structure or ground state is in some doubt; see the notes after the results.", "values": {"band_gap_eV": 0.0}, "structure": {"cell": {"a": 3.755, "b": 6.559, "c": 16.322}, "sites": [["Cu", "4c", 0, 0.1384, 0.25], ["Cu", "8f", 0, 0.1634, 0.6073], ["S", "4c", 0, 0.8072, 0.25], ["S", "8f", 0, 0.4968, 0.5644]], "relaxed_in": "r²SCAN", "starting_structure": "a measured one from the Crystallography Open Database"}, "ground_state": {"method": "r²SCAN", "program": "dft", "energy_above_hull_meV_per_atom": 8, "band_gap_eV": 0.0, "magnetic_order": "none"}, "notes_on_the_results": {"notes": ["The remaining notes are on the crystal's structure and ground state.", "The crystal lies 8 meV per atom above another structure of this formula, one from our own calculations in space group R-3m."]}, "run_times": {"this_property": ["HSE06 single point with band energies (12 atoms, 96 k-points, bands at 5 k-points): 88 s on 16 vCPUs (AMD EPYC).", "HSE06 single point (12 atoms, 96 k-points): 52 s on 16 vCPUs (AMD EPYC).", "Together these used 37 vCPU-minutes."]}}